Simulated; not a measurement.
{"material": "amorphous SiO₂/largely crystalline HfO₂ with an oxide layer of 50% Ge and 50% Sr, at 3.6×10¹⁴ cations/cm²", "family": "thinner and thicker dipole layers between amorphous silica and largely crystalline hafnia", "design": {"dopant": "Sr", "codopant": "Ge", "share": 50, "cations": 4}, "added_cations_1e14_per_cm2": {"Ge": 1.81, "Sr": 1.81}, "method": "Learned potentials made this structure. NEP89 quenched the two films, and PET-MAD relaxed them, and then, with every mass set to 25 u, melted the middle of the stack at 5000 K, held it at 3200 K for 4.5 ps, cooled it to 1400 K in 9 ps and then to 100 K, and relaxed it. r²SCAN at 500 eV (PAW, Γ point, dipole correction) then relaxed it for up to 12 steps, towards 0.12 eV/Å. Atoms tagged 0 stayed where the potentials put them, and those tagged 2 moved as one body. The undoped stacks' and crystalline oxides' values were calculated beforehand in the DFT code, with the same PAW files. A threshold shift is the vacuum step of a blank, which is the same stack with a layer of HfO₂, less this stack's. The blank's layer has as many cations as this one. What HSE06 adds to the blank is taken from a blank with eight. No cell was tested for whether bonds still join the silica to the hafnia.", "check_against_measurements": "At this dose the method failed its check. With La, Al and Y, mean shifts from the blank were 0.165 V off, where predicting no shift gives 0.166, though the three came out in the measured order. From the stack with no layer, which wasn't the check's zero, they were 0.05 V off. The measured values were interpolated or scaled from other doses, and the other elements and quantities are unchecked at this one. No measured shift was compared for Ge. Measured with Sr alone, in other stacks: the most negative of five caps of unknown dose (Kirsch et al., Applied Physics Letters, 2008), whose shifts were 0.25 to 0.6 V in size (Sivasubramani et al., VLSI Symposium 2007).", "limits": "There is no silicon channel, gate metal or fixed charge, and the layer was put at the interface by hand. The potentials have no explicit long-range electrostatics. PET-MAD's energies favour large dipoles more than r²SCAN's do, so it probably exaggerates differences between layers. The slab's free faces can set its gap. The melt's height is fixed by an assumed volume for each oxide, which the added thickness mostly repeats.", "note": "This is one small glass. Its step scatters from glass to glass by 0.6 to 1.2 V, depending on the layer, so only the mean of many is a prediction. A state's shares are as the DFT code divides it among the atoms, and another division would give other shares.", "zero_of_the_shifts": "The blank only adds HfO₂ to HfO₂, which should shift nothing, yet its vacuum step lies 0.21 ± 0.05 V from that of the stack with no layer, for an unknown cause. So the zero of these shifts is unsure by about that much, and those from the blank were mostly more negative than the measured ones.", "threshold_shift_of_all_cells_V": {"mean": -0.44, "standard_error": 0.072, "cells": 128, "mean_from_the_stack_with_no_layer": -0.226}, "r2SCAN": {"vacuum_step_hafnia_less_silica_eV": -0.983, "slab_gap_eV": 3.93, "highest_filled_state_shares": {"O": 0.95, "Si": 0.0, "Hf": 0.05, "Ge": 0.0, "Sr": 0.0}, "lowest_empty_state_shares": {"O": 0.54, "Si": 0.01, "Hf": 0.3, "Ge": 0.12, "Sr": 0.02}, "threshold_shift_V": -0.017, "largest_force_left_eV_per_angstrom": 0.112, "dopants": {"Ge": {"effective_coordination_number": 3.94, "oxygen_bond_angstrom": 1.763, "share_of_its_oxygens_on_Si": 0.12, "share_of_its_oxygens_on_Hf": 0.88}, "Sr": {"effective_coordination_number": 5.42, "oxygen_bond_angstrom": 2.598, "share_of_its_oxygens_on_Si": 0.54, "share_of_its_oxygens_on_Hf": 0.54}}, "Si_O_Si_bridges": 46, "oxygens_on_one_Si": 5, "O_O_bonds": 0}, "structure_from_the_learned_potentials": {"cell_angstrom": [10.5, 10.5, 28.0], "elements": "O O Si O O O O Si Si O O Si O O O Si O O Si Si Si O O Si O O O Si O O Si Si O O O O O Si Si O O O Si Si O O Si O O Si O O O O O O O O O Si O Si Si O O O O Si Si O O Si O Hf O Hf O Hf Hf O O Hf Hf O O O O Hf O O O O O O O Hf O Hf O Hf O Hf O O Hf O O Hf O O O Hf O Hf O O O O O Hf O O O Hf O O O O Hf Hf O Hf Hf Hf O O O Hf O O O O O Hf Ge O O O O Sr Ge Sr O O", "tags": "0111010001010011100100100000110011000100101011101110101000011010111101111122111211212222112221121111121221112222222211111211121212211212222112221111111111", "positions_angstrom": [[2.293, 9.936, 7.229], [7.675, 0.493, 10.143], [7.128, 8.699, 13.527], [5.331, 6.944, 10.36], [10.026, 10.475, 7.434], [10.147, 6.343, 12.167], [7.614, 9.796, 6.125], [3.198, 8.731, 6.635], [0.568, 2.601, 8.702], [4.189, 0.84, 12.919], [9.346, 1.275, 5.337], [3.808, 10.488, 11.593], [1.461, 1.271, 8.71], [9.196, 4.045, 5.469], [5.961, 3.275, 12.467], [6.589, 6.064, 9.809], [7.848, 10.108, 13.691], [6.15, 9.936, 8.281], [1.002, 10.329, 8.129], [7.238, 3.743, 11.654], [3.392, 6.002, 7.511], [3.493, 7.612, 7.788], [7.933, 4.947, 12.562], [0.441, 7.893, 5.834], [5.853, 1.203, 6.319], [0.282, 7.858, 7.476], [1.754, 5.787, 7.577], [6.083, 5.442, 6.776], [7.879, 6.742, 10.611], [4.926, 0.372, 10.463], [0.398, 6.431, 8.286], [9.341, 2.633, 6.258], [6.756, 4.495, 10.273], [3.504, 4.305, 11.223], [2.081, 8.043, 5.562], [0.166, 2.857, 7.16], [4.703, 9.292, 6.153], [2.793, 4.704, 9.792], [6.062, 10.117, 6.664], [10.09, 9.16, 5.253], [3.719, 4.383, 13.802], [6.029, 2.026, 8.78], [4.937, 7.746, 11.694], [9.2, 10.286, 6.029], [0.841, 9.433, 9.452], [1.5, 3.753, 9.43], [0.897, 9.894, 10.986], [9.614, 5.577, 7.691], [10.052, 0.317, 11.326], [3.406, 5.318, 12.535], [9.733, 2.282, 9.559], [6.267, 6.156, 8.219], [6.151, 8.662, 12.25], [4.55, 5.86, 6.31], [2.222, 0.28, 11.311], [10.116, 6.56, 5.323], [7.469, 5.895, 6.003], [5.995, 3.833, 6.78], [8.076, 2.392, 7.238], [6.185, 0.559, 9.467], [3.768, 8.837, 11.586], [9.087, 5.544, 6.114], [8.958, 1.366, 10.646], [3.85, 4.76, 8.481], [0.999, 8.403, 11.703], [7.535, 4.619, 16.834], [8.032, 7.347, 13.298], [1.017, 6.747, 11.215], [6.465, 2.39, 7.262], [8.314, 2.524, 11.602], [2.342, 6.227, 10.223], [8.555, 6.387, 12.055], [6.681, 1.432, 17.871], [8.327, 0.485, 18.63], [4.662, 0.414, 20.737], [8.154, 1.676, 22.316], [4.506, 4.546, 16.923], [1.133, 5.503, 18.632], [2.333, 0.355, 15.434], [6.4, 2.827, 22.745], [4.568, 6.515, 12.728], [9.935, 8.586, 17.187], [9.9, 4.262, 21.214], [3.203, 9.699, 19.069], [4.661, 5.664, 20.732], [9.907, 0.386, 22.69], [1.151, 0.42, 20.733], [4.656, 6.924, 22.313], [4.296, 2.132, 18.049], [6.248, 4.312, 19.064], [9.91, 8.077, 22.743], [8.157, 8.392, 20.93], [4.659, 8.391, 20.925], [9.794, 8.692, 15.159], [0.856, 0.178, 14.213], [4.655, 1.676, 22.316], [1.457, 9.431, 16.612], [2.922, 3.179, 17.142], [8.791, 10.33, 16.752], [4.917, 0.303, 18.617], [3.353, 9.231, 14.498], [1.152, 1.677, 22.315], [0.948, 4.04, 17.068], [1.151, 3.144, 20.924], [1.153, 6.927, 22.31], [9.741, 9.522, 19.016], [9.47, 2.131, 18.353], [4.666, 2.597, 13.81], [6.411, 0.386, 22.688], [4.654, 3.138, 20.921], [2.904, 5.634, 22.676], [9.907, 9.514, 21.217], [8.15, 5.67, 20.733], [2.903, 4.257, 21.211], [8.152, 3.143, 20.926], [1.146, 5.667, 20.73], [9.806, 4.903, 19.074], [1.531, 1.571, 17.025], [6.537, 9.782, 19.115], [9.404, 0.15, 14.849], [2.782, 4.264, 18.967], [2.904, 8.074, 22.742], [2.947, 6.788, 18.956], [7.916, 5.733, 18.496], [0.963, 7.149, 17.48], [6.405, 5.635, 22.689], [6.209, 8.278, 14.866], [6.404, 8.076, 22.747], [4.677, 5.767, 18.626], [6.41, 9.51, 21.219], [8.162, 0.419, 20.735], [2.713, 8.338, 17.743], [6.154, 3.211, 17.215], [6.403, 4.261, 21.216], [8.712, 7.133, 17.419], [9.902, 2.828, 22.743], [2.904, 0.385, 22.684], [8.156, 6.924, 22.317], [2.903, 2.826, 22.741], [6.219, 6.87, 18.483], [9.701, 2.088, 15.492], [1.156, 8.394, 20.919], [9.901, 5.636, 22.686], [2.907, 9.51, 21.216], [4.649, 8.716, 15.538], [1.981, 6.12, 12.594], [0.085, 6.655, 9.826], [4.354, 10.002, 16.739], [4.04, 7.373, 16.493], [6.505, 5.46, 14.745], [10.47, 2.485, 16.994], [1.251, 7.922, 14.14], [5.999, 2.93, 15.22], [3.31, 2.154, 15.337]]}, "structure_after_r2SCAN": {"cell_angstrom": [10.5, 10.5, 28.0], "elements": "O O Si O O O O Si Si O O Si O O O Si O O Si Si Si O O Si O O O Si O O Si Si O O O O O Si Si O O O Si Si O O Si O O Si O O O O O O O O O Si O Si Si O O O O Si Si O O Si O Hf O Hf O Hf Hf O O Hf Hf O O O O Hf O O O O O O O Hf O Hf O Hf O Hf O O Hf O O Hf O O O Hf O Hf O O O O O Hf O O O Hf O O O O Hf Hf O Hf Hf Hf O O O Hf O O O O O Hf Ge O O O O Sr Ge Sr O O", "tags": "0111010001010011100100100000110011000100101011101110101000011010111101111122111211212222112221121111121221112222222211111211121212211212222112221111111111", "positions_angstrom": [[2.293, 9.936, 7.229], [7.688, 0.432, 10.092], [7.034, 8.41, 13.644], [5.304, 6.832, 10.398], [10.026, 10.475, 7.434], [10.119, 6.295, 12.151], [7.614, 9.796, 6.125], [3.198, 8.731, 6.635], [0.568, 2.601, 8.702], [4.232, 0.697, 12.909], [9.346, 1.275, 5.337], [3.817, 10.39, 11.572], [1.461, 1.271, 8.71], [9.196, 4.045, 5.469], [5.94, 3.22, 12.628], [6.549, 5.968, 9.822], [7.774, 9.801, 13.877], [6.15, 9.936, 8.281], [1.002, 10.329, 8.129], [7.161, 3.628, 11.688], [3.392, 6.002, 7.511], [3.493, 7.612, 7.788], [7.986, 4.783, 12.544], [0.441, 7.893, 5.834], [5.853, 1.203, 6.319], [0.282, 7.858, 7.476], [1.754, 5.787, 7.577], [6.083, 5.442, 6.776], [7.859, 6.617, 10.604], [4.927, 0.328, 10.451], [0.398, 6.431, 8.286], [9.341, 2.633, 6.258], [6.662, 4.399, 10.316], [3.497, 4.204, 11.169], [2.081, 8.043, 5.562], [0.166, 2.857, 7.16], [4.703, 9.292, 6.153], [2.788, 4.681, 9.777], [6.062, 10.117, 6.664], [10.09, 9.16, 5.253], [3.535, 4.109, 13.769], [6.029, 2.026, 8.78], [4.854, 7.594, 11.736], [9.2, 10.286, 6.029], [0.864, 9.414, 9.442], [1.478, 3.764, 9.409], [0.902, 9.824, 10.993], [9.614, 5.577, 7.691], [10.048, 0.248, 11.312], [3.337, 5.119, 12.536], [9.745, 2.26, 9.584], [6.267, 6.156, 8.219], [6.05, 8.473, 12.385], [4.55, 5.86, 6.31], [2.227, 0.21, 11.329], [10.116, 6.56, 5.323], [7.469, 5.895, 6.003], [5.995, 3.833, 6.78], [8.076, 2.392, 7.238], [6.185, 0.549, 9.462], [3.758, 8.745, 11.522], [9.087, 5.544, 6.114], [8.957, 1.301, 10.634], [3.85, 4.76, 8.481], [1.01, 8.324, 11.699], [7.625, 3.916, 17.031], [7.978, 7.123, 13.326], [1.007, 6.673, 11.207], [6.465, 2.39, 7.262], [8.224, 2.404, 11.59], [2.35, 6.202, 10.212], [8.532, 6.253, 12.042], [6.647, 0.829, 18.003], [8.279, -0.137, 18.788], [4.623, -0.254, 20.883], [8.115, 1.008, 22.462], [4.475, 3.975, 17.102], [1.115, 4.935, 18.793], [2.286, -0.082, 15.558], [6.361, 2.159, 22.891], [4.424, 6.362, 12.734], [9.843, 7.97, 17.271], [9.861, 3.594, 21.36], [3.177, 9.052, 19.198], [4.622, 4.996, 20.877], [9.868, -0.283, 22.836], [1.112, -0.249, 20.878], [4.617, 6.255, 22.459], [4.26, 1.523, 18.148], [6.242, 3.673, 19.201], [9.871, 7.409, 22.889], [8.118, 7.724, 21.076], [4.62, 7.723, 21.07], [9.729, 8.186, 15.247], [0.794, -0.241, 14.354], [4.616, 1.008, 22.462], [1.42, 8.866, 16.635], [2.903, 2.632, 17.299], [8.746, 9.758, 16.909], [4.868, -0.309, 18.756], [3.374, 8.962, 14.494], [1.113, 1.008, 22.461], [0.915, 3.492, 17.243], [1.112, 2.475, 21.069], [1.114, 6.259, 22.456], [9.649, 8.843, 19.136], [9.487, 1.489, 18.589], [4.591, 2.396, 13.905], [6.372, -0.282, 22.834], [4.615, 2.47, 21.067], [2.864, 4.966, 22.821], [9.868, 8.846, 21.362], [8.111, 5.001, 20.878], [2.864, 3.589, 21.357], [8.113, 2.474, 21.071], [1.107, 4.999, 20.876], [9.786, 4.309, 19.217], [1.507, 1.022, 17.195], [6.483, 9.164, 19.254], [9.355, -0.33, 15.038], [2.753, 3.658, 19.146], [2.865, 7.406, 22.887], [2.952, 6.182, 18.985], [7.911, 5.1, 18.638], [0.872, 6.635, 17.73], [6.366, 4.966, 22.835], [6.169, 7.889, 14.971], [6.365, 7.408, 22.892], [4.656, 5.129, 18.809], [6.371, 8.841, 21.365], [8.123, -0.25, 20.88], [2.652, 7.77, 17.804], [6.122, 2.609, 17.33], [6.364, 3.593, 21.361], [8.646, 6.455, 17.404], [9.863, 2.16, 22.889], [2.865, -0.283, 22.829], [8.117, 6.256, 22.463], [2.864, 2.158, 22.887], [6.197, 6.218, 18.564], [9.632, 1.589, 15.73], [1.117, 7.726, 21.065], [9.862, 4.967, 22.831], [2.868, 8.842, 21.362], [4.559, 8.262, 15.566], [1.896, 5.905, 12.543], [0.078, 6.614, 9.823], [4.287, 9.447, 16.874], [3.837, 6.891, 16.372], [7.021, 5.029, 14.98], [10.439, 1.938, 17.221], [1.23, 7.633, 14.148], [5.955, 2.552, 15.318], [3.248, 1.752, 15.415]]}, "run_times": ["melt and quench of 2 cells with the learned potential PET-MAD, 64 runs (154 atoms): 1,842 to 5,367 s each on 4 vCPUs (AMD EPYC, Intel Xeon).", "r²SCAN relaxation, 128 runs (154 atoms): 109 to 813 s each on 16 vCPUs (AMD EPYC, Intel Xeon).", "HSE06 single point, 4 runs (154 atoms): 447 to 645 s each on 16 vCPUs (AMD EPYC)."]}